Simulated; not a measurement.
{"formula": "ZrTi3Mn2", "space_group": "P4/mmm", "property": "magnetic ground state among collinear orders", "method": {"name": "r²SCAN", "program": "dft", "known_error": "On metals of V to Ni other than oxides and halides in our tests, it told rightly whether a magnet has a net moment or is an antiferromagnet in 82 of 96, made strong magnets' net moments 14% too large on average, and gave moments to 13 of 22 that have no magnetic order. Its competing phases and elements may have used any of our builds. Put on one zero, their energies agreed within 0.13 meV per atom in nine of ten, but about one magnetic run in fifty ended in another state."}, "notes": ["The moments are spins alone, and a site's is that within a sphere whose radius is about 0.4 of its atom's shortest bond.", "A label such as Ti1 counts that element's sites, in the structure's order.", "Moments that are too large can reverse the polarisation's sign, as they do in iron.", "In our tests r²SCAN made most magnetic metals' net moments too large, a few by over half. A weak moment can be several times too large, and even a large one may not be real."], "caution": "Some of these results are doubtful; see the notes after them.", "values": {"magnetic_order": "ferrimagnetic", "kind_of_order_is_decided_in_this_method": true, "net_moment_μB_per_formula_unit": 0.43, "magnetisation_T": 0.053, "site_moments_μB": {"Ti1": -0.56, "Ti2": [-0.3, -0.55], "Mn": [1.24, 1.17]}, "spin_polarisation_at_fermi_level_percent": -37, "list_of_orders": [{"order": "the ground state's order (spins opposed in all of the Mn–Ti2 pairs at 2.54 Å, all of the Mn–Ti1 pairs at 2.62 Å, none of the Mn–Mn pairs at 3.03 Å and none of the Ti2–Ti2 pairs at 4.46 Å)", "energy_meV_per_magnetic_atom": -1.4}, {"order": "spins opposed in all of the Mn–Ti2 pairs at 2.54 Å, all of the Mn–Ti1 pairs at 2.62 Å, none of the Mn–Mn pairs at 3.03 Å and all of the Ti2–Ti2 pairs at 4.46 Å (0.3 to 0.5 μB on Ti)", "energy_meV_per_magnetic_atom": 3.8}, {"order": "spins opposed in all of the Mn–Ti2 pairs at 2.54 Å, all of the Mn–Ti1 pairs at 2.62 Å, none of the Mn–Mn pairs at 3.03 Å and all of the Ti2–Ti2 pairs at 4.46 Å", "energy_meV_per_magnetic_atom": 4.5}]}, "structure": {"cell": {"a": 3.024, "c": 10.24}, "sites": [["Zr", "1a", 0, 0, 0], ["Ti", "1d", 0.5, 0.5, 0.5], ["Ti", "2h", 0.5, 0.5, 0.2183], ["Mn", "2g", 0, 0, 0.3516]], "relaxed_in": "r²SCAN", "starting_structure": "a calculated one from the Alexandria database"}, "ground_state": {"method": "r²SCAN", "program": "dft", "energy_above_hull_meV_per_atom": 56}, "notes_on_the_results": {"notes": ["By their coarse meshes of k-points, the list's energies can be several meV off.", "The polarisation is averaged over about 0.1 eV, and is negative since it favours the minority spin.", "This is the lowest state found from 37 collinear starts. The list's distances and energies, per Mn, are from rougher runs with fewer k-points, on the structure relaxed from parallel spins. With the two compared states relaxed and with the full k-points, the lowest of them no longer lies lower. Some spins of a parallel start turned over by themselves, so there is no relaxed parallel state to compare with. The list leaves out further states, from +25 up.", "In its magnetic order, a distortion shifts atoms by up to 0.02 Å, which is averaged out in the structure that is given."]}}